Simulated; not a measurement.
{"formula": "BaCuFeCmO5", "space_group": "P4mm", "property": "refractive index and optical absorption", "method": {"name": "r²SCAN+U by independent particles, moved to HSE06's gap, without excitons, local fields, phonons or spin–orbit coupling", "program": "dft", "known_error": "In our test on PbTe, whose gap spin–orbit coupling nearly closes, this method falsely made it a solar cell of 28% efficiency."}, "notes": ["HSE06 can hold up moments and open a false gap in a compound that is really a metal, as many with one d electron or a mixed valence are.", "The onsets share the error of HSE06's gap. We have no test on such magnets, and in our tests on four magnetic dioxides of actinides HSE06 missed the measured gap by 0.3 eV on average.", "The remaining notes are on the crystal's structure and ground state.", "Nearly all the compounds of Cm from which the hull is built are copies of like elements' compounds, so a missing competing phase is likelier than usual.", "The ground state's two gaps alone don't show whether spin–orbit coupling has inverted the bands.", "With spin–orbit coupling a gap in r²SCAN+U is usually too narrow, unless the bands are inverted, so it needn't be nearer the real one than the gap without.", "r²SCAN+U can choose the wrong magnetic order, or give one to a crystal that really has none."], "caution": "Some of these results are doubtful; see the notes after them.", "values": {"refractive_index_at_long_wavelengths": 2.23, "electronic_permittivity": 4.97, "refractive_index_at_589_nm": 2.35, "refractive_index_at_589_nm_by_polarisation": {"across c": 2.44, "along c": 2.14}, "birefringence_at_long_wavelengths": 0.22, "birefringence_at_589_nm": 0.316, "abbe_number": null, "onset_of_direct_absorption_at_1_per_μm_eV": 3.03, "onset_above_band_gap_eV": 0.63, "onset_of_direct_absorption_at_10_per_μm_eV": 3.4, "direct_absorption_at_589_nm_per_μm": 0, "efficiency_of_an_ideal_solar_cell_0.5_μm_thick_by_direct_absorption_percent": 2.8}, "structure": {"cell": {"a": 3.905, "c": 7.811}, "sites": [["Ba", "1a", 0, 0, 0], ["Cu", "1b", 0.5, 0.5, 0.2537], ["Fe", "1b", 0.5, 0.5, 0.7219], ["Cm", "1a", 0, 0, 0.4712], ["O", "1b", 0.5, 0.5, 0.9582], ["O", "2c", 0.5, 0, 0.2768], ["O", "2c", 0.5, 0, 0.6598]], "relaxed_in": "r²SCAN+U (U = 2.5 eV on Fe)", "starting_structure": "a guess, made by putting other elements into another crystal's structure, with its cell estimated from like compounds, by learned potentials and a fit to DFT's volumes"}, "ground_state": {"method": "r²SCAN+U", "program": "dft", "energy_above_hull_meV_per_atom": 0, "magnetic_order": "antiferromagnetic"}, "notes_on_the_results": {"notes": ["Spin–orbit coupling takes much of r²SCAN+U's gap, so this spectrum, which lacks it, may be far from the real one.", "Every transition is moved up by 2.32 eV, which makes the least direct gap 3.03 eV, as in HSE06. The band gap in HSE06 is 2.40 eV, and without phonons nothing is absorbed between the two.", "The transition across r²SCAN+U's least direct gap is weak: its Kane energy 2|p|²/m is 0.02 eV, as a mean over polarisations (0.03 across c and 0.00 along c). No transition at that point up to 3.0 eV higher has a mean Kane energy of 1 eV.", "Some polarisation reaches 1 per μm at 3.03 eV, and at 3.36 eV all of them do, a spread of 0.33 eV. By axis, it is first reached at 3.03 eV across c and 3.36 eV along c. In between, the strongest absorption falls back to 1.6 per μm, at 3.16 eV.", "Up to 10 eV, the mean ε₂, smoothed by 0.1 eV, has peaks of 5.7 at 3.6 eV, 3.5 at 5.3 eV and 4.6 at 6.9 eV.", "The mean index rises by 0.1148 from 656 to 486 nm, for an Abbe number of 11.7, which doesn't count, since with phonons the crystal would absorb some of that light across its indirect gap.", "Sunlight (AM1.5G) offers 7.5 mA/cm² above the band gap of 2.40 eV, of which a film 500 nm thick on a mirror, with no reflection at its front, absorbs 1.5 by direct transitions. With only the radiative loss of a perfect absorber with that gap, a film's efficiency would be 2.8%. With so indirect a gap a real film also absorbs with a phonon's help, as silicon does, and could be far more efficient. That is as uncertain as the absorption near the edge.", "The shift exceeds the gap that it corrects, so the strength of the absorption near the edge is uncertain. Where that absorption is strong, the index is uncertain too, even at long wavelengths. In a magnet one shift for all transitions is crude, and those within an ion's own shell, which colour many such crystals, are missing. With Cm, spin–orbit coupling could lower the edge by anything from almost nothing to about 1.2 eV, and no value from this spectrum is corrected for that. If p, d or f levels of Cm form a band edge, spin–orbit coupling mixes them, which can brighten a weak or forbidden transition, though not one that parity forbids, and can shrink the spread between polarisations. r²SCAN+U misplaces the f levels of Cm, so the transitions from or to them are unreliable.", "The order of its spins splits polarisations that the given structure makes alike, so the spread of the onsets is unsure, and the birefringence may owe something to that order.", "The remaining notes are on the crystal's structure and ground state.", "The crystal has moments on Cu, which has no U, and in our tests on such compounds so narrow a gap in r²SCAN+U was typically a seventh of HSE06's."]}, "run_times": {"this_property": ["HSE06 single point with band energies (18 atoms, 32 k-points, bands at 3 k-points, spin-polarised): 3.6 min on 16 vCPUs (AMD EPYC).", "r²SCAN+U single point with independent-particle optics, 2 runs (18 atoms, 147 k-points, spin-polarised): 40 s (1 k-point for the optics, 68 empty bands) and 8.3 min (97 empty bands, k·p interpolation between the k-points) on 16 vCPUs (AMD EPYC).", "Together these used 3.4 vCPU-hours."]}}